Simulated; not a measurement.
{"formula": "Ba3CoRu2O9", "space_group": "Cmcm", "property": "surface energy and band edges", "of": {"face": "(0 1 0)", "termination": "half a plane of Ba2Co2, with O at 0.17 Å beneath it as cut"}, "method": {"name": "r²SCAN+U (U = 2.3 eV on Co) on a slab", "program": "dft", "known_error": "Magnets with a gap are untested, and on ten faces of other crystals ionisation energies were on average 0.8 eV too low in r²SCAN and 0.4 eV off in HSE06, and up to 1.7 and 1.1 too low. No slab in those tests had a U."}, "notes": ["The slab was started in the crystal's magnetic order, and no other was tried at the face.", "The band edges are the crystal's own, and leave out the face's states in the gap.", "The moments are sizes, for each element's outermost atoms, however deep those lie. Each is within a sphere whose radius is about 0.4 of its atom's shortest bond, so a change in that bond at the face changes the value by that alone.", "The cut leaves half of one plane on each side, and a face that ends in a whole plane can have very different values.", "The cut breaks 24.4 Ba–O (2.88 to 2.93 Å) and 7.3 Co–O (2.06 to 2.10 Å) bonds per nm², for the two new faces together.", "The slab is bare and stoichiometric. A learned potential (PET-OMat) chose its cut and starting positions, from which r²SCAN+U relaxed it, with its middle held. A reconstruction may have been missed.", "The remaining notes are on the crystal's structure and ground state.", "The crystal's structure is within 0.1 Å of space group P6_3/mmc.", "r²SCAN+U can choose the wrong magnetic order, or give one to a crystal that really has none.", "With a U, an order of the d orbitals can distort a crystal far more than it really does."], "caution": "Some of these results are doubtful; see the notes after them.", "values": {"surface_energy_J_per_m2": 0.92, "ionisation_energy_eV": 4.06, "electron_affinity_eV": 2.79, "gap_at_face_eV": 0.81, "filled_surface_states_above_valence_top_eV": 0.24, "empty_surface_states_below_conduction_bottom_eV": 0.22, "tensile_surface_stress_averaged_over_directions_N_per_m": 0.0, "outer_atoms_move_out_from_slab_middle_A": {"Co": -0.6, "Ba": -0.15}, "moment_within_spheres_of_topmost_atoms_μB": {"Co": 2.32, "Ru": 1.36}, "their_moment_within_spheres_in_the_crystal_μB": {"Co": 2.62, "Ru": 1.41}}, "structure": {"cell": {"a": 5.778, "b": 9.979, "c": 14.2}, "sites": [["Ba", "4c", 0, 0.0026, 0.25], ["Ba", "8f", 0, 0.3352, 0.0892], ["Co", "4a", 0, 0, 0], ["Ru", "8f", 0, 0.331, 0.6543], ["O", "4c", 0, 0.5184, 0.25], ["O", "8f", 0, 0.1671, 0.5855], ["O", "8g", 0.2266, 0.7435, 0.25], ["O", "16h", 0.2409, 0.4113, 0.5824]], "relaxed_in": "r²SCAN+U (U = 2.3 eV on Co)", "starting_structure": "a calculated one from the Materials Project", "slab": {"atoms": 180, "thickness_A": 29.9, "surface_cell": {"a": 5.78, "b": 14.2, "gamma": 90.0}}}, "ground_state": {"method": "r²SCAN+U", "program": "dft", "energy_above_hull_meV_per_atom": 0, "magnetic_order": "antiferromagnetic"}, "notes_on_the_results": {"notes": ["A calculation of the band edges in HSE06 failed.", "In the slab's middle, the orbitals that have a U started from the crystal's own filling. Near its faces they went on from a thinner slab's, which had started from that too. The free atoms were slightly shaken. Some or all of the outer Co ions ended in another filling than the crystal's. The outer ions' other fillings weren't searched, and one may lie lower.", "The remaining notes are on the crystal's structure and ground state.", "The crystal's relaxation began in space group P6_3/mmc with 30 atoms in the primitive cell, and didn't keep that symmetry.", "The crystal has moments on Ru, which has no U, and in our tests on such compounds the gap in r²SCAN+U was typically a third of HSE06's.", "The ground state leaves out spin–orbit coupling, which is strong on Ru, and can change or remove the moments, and with them the order and any gap."]}, "run_times": {"this_property": ["The learned potential PET-OMat, first guess at the structure, which DFT may not use (60 atoms): 13 s on 4 vCPUs (AMD EPYC).", "The learned potential PET-OMat, screening and relaxations of candidate slabs, 5 runs: from 11 s (at most 96 atoms) to 16 min (at most 200 atoms, 9 faces) on 16 vCPUs, summing to 22 min.", "r²SCAN+U relaxation in a fixed cell, 3 runs (spin-polarised, cell with vacuum): from 21 min (180 atoms, 8 k-points, 8 steps) to 47 min (240 atoms, 4 k-points, 6 steps) on 32 vCPUs (Intel Xeon), summing to 91 min.", "r²SCAN+U relaxation in a fixed cell, 9 runs (spin-polarised): from 3.1 min (60 atoms, 20 k-points, 6 steps) to 31 min (120 atoms, 12 k-points, cell with vacuum, 7 steps) on 16 vCPUs (Intel Xeon), summing to 94 min.", "r²SCAN+U single point, 16 runs (spin-polarised): from 40 s (60 atoms, 6 k-points, cell with vacuum) to 27 min (240 atoms, 6 k-points, cell with vacuum) on 16 vCPUs, summing to 2.1 h.", "r²SCAN+U single point with band energies (240 atoms, 6 k-points, bands at 14 k-points, spin-polarised, cell with vacuum): 25 min on 32 vCPUs (Intel Xeon).", "r²SCAN+U single point with band energies, 3 runs (spin-polarised): from 26 s (60 atoms, 18 k-points, bands at 1 k-point) to 47 min (180 atoms, 10 k-points, bands at 22 k-points, cell with vacuum) on 16 vCPUs (Intel Xeon), summing to 66 min.", "HSE06 single point with band energies (60 atoms, 8 k-points, bands at 6 k-points, spin-polarised): 4.5 min on 32 vCPUs (Intel Xeon).", "HSE06 single point, out of memory, 2 runs (spin-polarised, cell with vacuum): 85 s (120 atoms, 6 k-points) and 2.7 min (180 atoms, 4 k-points) on 16 vCPUs (Intel Xeon).", "HSE06 single point, unfinished (60 atoms, 6 k-points, spin-polarised, cell with vacuum): 20 h on 16 vCPUs (Intel Xeon).", "HSE06 single point, with its SCF unconverged (120 atoms, 6 k-points, spin-polarised, cell with vacuum): 1.7 h on 32 vCPUs (Intel Xeon).", "Together these used 523 vCPU-hours.", "These runs were for 4 cuts of its faces together."]}}